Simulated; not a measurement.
{"formula": "K2Ag(CO3)2", "space_group": "C2/m", "property": "refractive index and optical absorption", "method": {"name": "r²SCAN by independent particles, moved to HSE06's gap, without excitons, local fields, phonons or spin–orbit coupling", "program": "dft", "known_error": "We have no test on magnets, and in our tests on 54 other crystals with direct gaps over 1.2 eV, it missed the refractive index measured below the gap by 3% on average."}, "notes": ["The onsets share the error of HSE06's gap. We have no test on such magnets, and in our tests on 44 magnetic insulators of 3d metals HSE06 missed the measured gap by 0.7 eV on average.", "The remaining notes are on the crystal's structure and ground state.", "r²SCAN can choose the wrong magnetic order, or give one to a crystal that really has none."], "caution": "Some of these results are doubtful; see the notes after them.", "values": {"refractive_index_at_long_wavelengths": 2.3, "electronic_permittivity": 6.1, "refractive_index_at_589_nm": 1.8, "refractive_index_at_589_nm_by_polarisation": {"along b": 1.89, "at 4° from a": 1.64, "nearly perpendicular to the ab plane": 1.88}, "birefringence_at_long_wavelengths": 1.949, "birefringence_at_589_nm": 0.244, "abbe_number": null, "onset_of_direct_absorption_at_1_per_μm_eV": 1.88, "onset_above_band_gap_eV": 0.02, "onset_of_direct_absorption_at_10_per_μm_eV": 1.88, "direct_absorption_at_589_nm_per_μm": 49, "efficiency_of_an_ideal_solar_cell_0.5_μm_thick_by_direct_absorption_percent": 24.6}, "structure": {"cell": {"a": 10.773, "b": 5.101, "c": 6.293, "beta": 114.6}, "sites": [["K", "4i", 0.1909, 0, 0.6905], ["Ag", "2a", 0, 0, 0], ["C", "4i", 0.4885, 0, 0.2296], ["O", "4i", 0.3611, 0, 0.1489], ["O", "8j", 0.061, 0.2846, 0.2764]], "relaxed_in": "r²SCAN", "starting_structure": "a calculated one from the Alexandria database"}, "ground_state": {"method": "r²SCAN", "program": "dft", "energy_above_hull_meV_per_atom": 0, "magnetic_order": "antiferromagnetic"}, "notes_on_the_results": {"notes": ["Every transition is moved up by 1.40 eV, which makes the least direct gap 1.88 eV, as in HSE06. That is also its band gap, to within 0.02 eV.", "The transition across r²SCAN's least direct gap is allowed: its Kane energy 2|p|²/m is 1.09 eV, as a mean over polarisations.", "Some polarisation reaches 1 per μm at 1.88 eV, but from 3.24 to 3.40 eV none does, and only at 3.88 eV do they all. The first polarisation lies along b and the last at 41° from c, 90° apart. In between, the strongest absorption falls back to 0.00 per μm, at 3.30 eV.", "Up to 9 eV, the mean ε₂, smoothed by 0.1 eV, has 5 peaks, of which the lowest in energy and the most prominent are 31 at 1.9 eV, 1.2 at 5.1 eV, 0.36 at 5.8 eV and 3.0 at 8.8 eV.", "Light of 589 nm lies above the direct gap, so the index there is the real part of a complex one, which we haven't tested and which can change fast with the wavelength. The mean index doesn't rise from 656 nm to 486, where it is 5.76 and 1.42, so it has no Abbe number.", "The mean indices, the absorption, its onsets and the efficiency are from n and k averaged over the three principal polarisations, whose permittivities are the eigenvalues of the complex tensor. The electronic permittivity is the mean of those eigenvalues in the static limit, and so needn't be the mean index squared. At 589 nm the three polarisations have indices of 1.64, 1.88 and 1.89, and coefficients 4πk/λ of 0.02, 0.05 and 147 per μm. The onsets that are given for single polarisations are for linear ones, which needn't be these. Where the polarisations differ much, a real film or powder can be far from their mean, depending on its grains' size and orientation. For the third polarisation, ε₁ is negative, and a flat face would reflect 86% of the light, so the coefficient says how fast light dies away inside the crystal, and not how much of a beam is absorbed. Strong transitions at lower photon energies push at least one polarisation's ε₁ near or below zero there. Local fields and those transitions' lifetimes would move and weaken that resonance, so the values at this wavelength are only rough.", "Sunlight (AM1.5G) offers 18.0 mA/cm² above the band gap of 1.86 eV, of which a film 500 nm thick on a mirror, with no reflection at its front, absorbs 17.2. With only the radiative loss of a perfect absorber with that gap, a film's efficiency would be 24.6%. That is as uncertain as the absorption near the edge.", "At photon energies where a polarisation has a negative ε₁ and an ε₂ under 0.05, it reflects light and hardly absorbs it, so its k counts as zero in the absorption, the onsets and the efficiency.", "The shift exceeds the gap that it corrects, so the strength of the absorption near the edge is uncertain. Where that absorption is strong, the index is uncertain too, even at long wavelengths. In a magnet one shift for all transitions is crude, and those within an ion's own shell, which colour many such crystals, are missing. Local fields, which are strong in a molecule or a molecular ion, would lower the index most along its bonds, and can halve the birefringence, though they hardly changed a carbonate's.", "The remaining notes are on the crystal's structure and ground state.", "In r²SCAN, a gap as narrow as this crystal's is often half the real one, or less."]}, "run_times": {"this_property": ["HSE06 single point with band energies (22 atoms, 24 k-points, bands at 9 k-points, spin-polarised): 54 s on 16 vCPUs (Intel Xeon).", "r²SCAN single point with independent-particle optics (22 atoms, 288 k-points, 148 bands, k·p interpolation between the k-points, spin-polarised): 3.1 min on 16 vCPUs (Intel Xeon).", "r²SCAN single point with independent-particle optics (22 atoms, 288 k-points, 1 k-point for the optics, 26 empty bands, spin-polarised): 2.8 min on 16 vCPUs (Intel Xeon).", "Together these used 1.8 vCPU-hours."]}}